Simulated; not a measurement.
{"series": "H adatoms on metals' fcc (110) faces", "what_changes": "the substrate's metal", "about": "These values are gathered from the members' own records, and the series may have further members that aren't given here. A pair of members is compared in the methods that have both. The methods disagree on it if two put it in opposite orders, each by more than any stated margin, and it's otherwise too close to tell if one is within that margin. Signs are counted likewise. A percentage is null where the mean size is within the margin. Agreement between methods doesn't show that they're right.", "quantities": [{"quantity": "barrier for hopping, in the easiest direction, in eV", "methods_and_checks": ["Plane-wave PAW in the DFT code. Sites and paths were searched on a learned potential that was corrected to each member's first method, and were converged in every semilocal one, while any hybrid's values are single points. A barrier for hopping is the highest saddle on the lowest route that was found from the adatom's lowest site to a copy of it, less that site's energy. On flat faces, mostly of metals, r²SCAN+rVV10's barriers have a median error of 26% against 87 measurements, which misses our mark of 20%."], "members": [{"member": "Al(110)", "r²SCAN+rVV10": 0.292, "PBEsol": 0.212, "RPBE": 0.312}, {"member": "Cu(110)", "r²SCAN+rVV10": 0.154, "PBEsol": 0.138, "RPBE": 0.158}, {"member": "Rh(110)", "note": "Its own record lists a doubt.", "PBEsol": 0.13, "r²SCAN+rVV10": 0.181, "RPBE": 0.173}, {"member": "Ag(110)", "r²SCAN+rVV10": 0.134, "PBEsol": 0.134, "RPBE": 0.139}, {"member": "Ir(110)", "note": "Its own record lists a doubt.", "PBEsol": 0.153, "r²SCAN+rVV10": 0.127, "RPBE": 0.122}], "agreement": {"margin": 0.02, "all methods": {"on_each_member's_sign": {"agree": 5, "disagree": 0}, "on_each_pair's_order": {"agree": 4, "disagree": 1, "too_close_to_tell": 5}}, "PBEsol against r²SCAN+rVV10": {"on_each_member's_sign": {"agree": 5, "disagree": 0}, "on_each_pair's_order": {"agree": 4, "disagree": 1, "too_close_to_tell": 5}, "mean_difference": -0.0242, "mean_absolute_difference_as_percent_of_the_mean_size": 19.5, "mean_absolute_difference_in_changes_between_members_as_percent_of_their_mean_size": 69.8}, "RPBE against r²SCAN+rVV10": {"on_each_member's_sign": {"agree": 5, "disagree": 0}, "on_each_pair's_order": {"agree": 7, "disagree": 0, "too_close_to_tell": 3}, "mean_difference": 0.0032, "mean_absolute_difference_as_percent_of_the_mean_size": 4.7, "mean_absolute_difference_in_changes_between_members_as_percent_of_their_mean_size": 17.5}}}, {"quantity": "barrier for hopping, in any other direction, in eV", "methods_and_checks": ["Plane-wave PAW in the DFT code. Sites and paths were searched on a learned potential that was corrected to each member's first method, and were converged in every semilocal one, while any hybrid's values are single points. A barrier for hopping is the highest saddle on the lowest route that was found from the adatom's lowest site to a copy of it, less that site's energy. On flat faces, mostly of metals, r²SCAN+rVV10's barriers have a median error of 26% against 87 measurements, which misses our mark of 20%."], "members": [{"member": "Al(110)", "r²SCAN+rVV10": 0.425, "PBEsol": 0.289, "RPBE": 0.389}, {"member": "Ir(110)", "note": "Its own record lists a doubt.", "PBEsol": 0.351, "r²SCAN+rVV10": 0.424, "RPBE": 0.415}], "agreement": {"margin": 0.02, "all methods": {"on_each_member's_sign": {"agree": 2, "disagree": 0}, "on_each_pair's_order": {"agree": 0, "disagree": 0, "too_close_to_tell": 1}}, "PBEsol against r²SCAN+rVV10": {"on_each_member's_sign": {"agree": 2, "disagree": 0}, "on_each_pair's_order": {"agree": 0, "disagree": 0, "too_close_to_tell": 1}, "mean_difference": -0.105, "mean_absolute_difference_as_percent_of_the_mean_size": 24.6, "mean_absolute_difference_in_changes_between_members_as_percent_of_their_mean_size": null}, "RPBE against r²SCAN+rVV10": {"on_each_member's_sign": {"agree": 2, "disagree": 0}, "on_each_pair's_order": {"agree": 0, "disagree": 0, "too_close_to_tell": 1}, "mean_difference": -0.0225, "mean_absolute_difference_as_percent_of_the_mean_size": 5.3, "mean_absolute_difference_in_changes_between_members_as_percent_of_their_mean_size": null}}}, {"quantity": "adsorption energy, in eV", "methods_and_checks": ["Plane-wave PAW in the DFT code. Sites and paths were searched on a learned potential that was corrected to each member's first method, and were converged in every semilocal one, while any hybrid's values are single points. An adsorption energy is from the clean slab and the free atom, and is negative where the atom binds. Against 26 measured adsorption energies of metal atoms, nearly all on metals, r²SCAN+rVV10's median error is 26% (0.53 eV; always guessing the measured median gives 15%), and it binds too strongly in 21. That misses our mark of 10%."], "members": [{"member": "Al(110)", "r²SCAN+rVV10": -2.465, "PBEsol": -2.403, "RPBE": -2.316}, {"member": "Cu(110)", "r²SCAN+rVV10": -2.588, "PBEsol": -2.637, "RPBE": -2.284}, {"member": "Rh(110)", "note": "Its own record lists a doubt.", "PBEsol": -2.932, "r²SCAN+rVV10": -2.833, "RPBE": -2.601}, {"member": "Ag(110)", "r²SCAN+rVV10": -2.163, "PBEsol": -2.264, "RPBE": -1.896}, {"member": "Ir(110)", "note": "Its own record lists a doubt.", "PBEsol": -3.004, "r²SCAN+rVV10": -2.931, "RPBE": -2.676}], "agreement": {"margin": 0.02, "all methods": {"on_each_member's_sign": {"agree": 5, "disagree": 0}, "on_each_pair's_order": {"agree": 9, "disagree": 1}}, "PBEsol against r²SCAN+rVV10": {"on_each_member's_sign": {"agree": 5, "disagree": 0}, "on_each_pair's_order": {"agree": 10, "disagree": 0}, "mean_difference": -0.052, "mean_absolute_difference_as_percent_of_the_mean_size": 3.0, "mean_absolute_difference_in_changes_between_members_as_percent_of_their_mean_size": 19.7}, "RPBE against r²SCAN+rVV10": {"on_each_member's_sign": {"agree": 5, "disagree": 0}, "on_each_pair's_order": {"agree": 9, "disagree": 1}, "mean_difference": 0.241, "mean_absolute_difference_as_percent_of_the_mean_size": 9.3, "mean_absolute_difference_in_changes_between_members_as_percent_of_their_mean_size": 18.1}}}]}